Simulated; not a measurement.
{"formula": "ScHf3Zr2", "space_group": "P-62m", "property": "relaxed structure and formation energy", "method": {"name": "r²SCAN", "program": "dft", "known_error": "On alloys and other crystals with few anions or none in our tests, it missed measured formation enthalpies by 0.05 eV per atom and volumes by 1.5% on average. Its competing phases and elements may have used any of our builds. Put on one zero, their energies agreed within 0.13 meV per atom in nine of ten, but about one magnetic run in fifty ended in another state."}, "notes": ["A learned potential took the relaxation's first steps, and DFT finished it. No distortion of lower symmetry was looked for, except any that an order of spins or orbitals brings, so the crystal may be unstable against one.", "The values with spin–orbit coupling rest on a further run, with no atom moved. All the others leave it out.", "The hull is built from a list of measured and predicted phases of these elements, in the same method. Most of those were relaxed by a learned potential and then loosely by DFT, which in a few left the potential's cell as it was.", "In our tests the cohesive energies of 22 transition metals missed by 0.4 eV per atom on average, and a compound carries its elements' errors in proportion.", "The states at the Fermi level are averaged over about 0.1 eV.", "The formation energy is relative to hcp Sc (ferromagnetic in r²SCAN, unlike the real metal; the moments lower that metal by about 40 meV per Sc atom), hcp Hf and ω-Zr (lower in r²SCAN than its usual form).", "Our list of phases has no other structure of this formula, so none was compared."], "structure": {"cell": {"a": 5.59, "c": 5.083}, "sites": [["Sc", "1a", 0, 0, 0], ["Hf", "3g", 0.3366, 0, 0.5], ["Zr", "2c", "1/3", "2/3", 0]], "relaxed_in": "r²SCAN", "before_relaxation": {"source": "a calculated one, made by putting other elements into a structure from the Materials Project or the Crystallography Open Database and relaxing it with the learned potential PET-OMat", "space_group": "P-62m", "cell": {"a": 5.568, "c": 5.099}, "sites": [["Sc", "1a", 0, 0, 0], ["Hf", "3g", 0.3365, 0, 0.5], ["Zr", "2c", "1/3", "2/3", 0]]}}, "values": {"formation_energy_eV_per_atom": -0.004, "energy_above_hull_meV_per_atom": 13, "cohesive_energy_eV_per_atom": 5.75, "band_gap_eV": 0.0, "states_at_fermi_level_per_eV_per_atom": 0.61, "unenhanced_sommerfeld_coefficient_mJ_per_K2_per_mol_of_atoms": 1.44, "density_g_per_cm3": 9.21, "volume_Å3_per_atom": 22.93, "magnetic_order": "none", "formation_energy_with_spin_orbit_eV_per_atom": -0.008, "band_gap_with_spin_orbit_eV": 0.0, "states_at_fermi_level_with_spin_orbit_per_eV_per_atom": 0.6, "dimensions_of_bonding": 3, "is_polar": false, "nearest_neighbours_Å": {"Hf–Zr": 3.15, "Sc–Hf": 3.16}, "neighbours": {"Sc": "6 Hf at 3.16 Å and 6 Zr at 3.23 Å [anticuboctahedron]", "Hf": "4 Zr at 3.15 Å, 2 Sc at 3.16 Å and 6 Hf (4 at 3.21 and 2 at 3.26 Å) [anticuboctahedron]", "Zr": "6 Hf at 3.15 Å, 3 Zr at 3.23 Å and 3 Sc at 3.23 Å [anticuboctahedron]"}, "lowest_mixture_of_other_formulas": [{"formula": "HfZr2", "space_group": "P6/mmm", "share_of_atoms": 0.5, "formation_energy_eV_per_atom": -0.03, "structure_is_from": "OQMD"}, {"formula": "ScHf5", "space_group": "P-62m", "share_of_atoms": 0.4, "formation_energy_eV_per_atom": -0.006, "structure_is_from": "the Materials Project"}, {"formula": "Sc", "share_of_atoms": 0.1}], "energy_above_that_mixture_meV_per_atom": 13}, "notes_on_the_results": {"notes": ["No lower state came from starting with parallel or opposed spins."]}, "run_times": {"relaxation_and_ground_state": ["The learned potential PET-MAD, first guess at the structure, which DFT may not use (6 atoms): 12 s on 4 vCPUs (AMD EPYC).", "r²SCAN single point, 14 runs: from 6 s (6 atoms, 336 k-points, light settings) to 3.4 min (12 atoms, 168 k-points, spin-polarised, light settings) on 4 vCPUs, summing to 8.4 min.", "r²SCAN relaxation (6 atoms, 392 k-points, 5 steps): 18 s on 4 vCPUs (Intel Xeon 6975P-C).", "r²SCAN single point with band energies (6 atoms, 392 k-points, bands at 147 k-points): 45 s on 4 vCPUs (Intel Xeon Platinum 8259CL).", "r²SCAN single point with density of states (6 atoms, 162 k-points, 1,296-point k-mesh for the density of states): 11 s on 4 vCPUs (Intel Xeon 6975P-C).", "r²SCAN+SOC single point with density of states (6 atoms, 162 k-points, 1,296-point k-mesh for the density of states): 66 s on 4 vCPUs (Intel Xeon 6975P-C).", "Together these used 44 vCPU-minutes."]}}